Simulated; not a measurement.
{"formula": "Ti3RhPt2", "space_group": "P4/mmm", "property": "magnetic moments under pressure", "method": {"name": "r²SCAN, from cells of slightly less and more volume with the shape and atoms relaxed, at 0 K", "program": "dft", "known_error": "In our tests of r²SCAN on three strongly magnetic metals, the net moment's fall with pressure was within 12% of the measured one in two of them, but three times too small in YFe₂, and in 29 crystals whose d ln m/d ln V was 1 or more, another meta-GGA found no magnetic order in half, and typically differed by a factor of two in the rest."}, "notes": ["The values leave out spin–orbit coupling.", "The remaining notes are on the crystal's structure and ground state.", "r²SCAN can give a metal moments that are too large, or that the real one lacks, and can choose the wrong order."], "structure": {"cell": {"a": 2.847, "c": 11.231}, "sites": [["Ti", "1a", 0, 0, 0], ["Ti", "2g", 0, 0, 0.3419], ["Rh", "1d", 0.5, 0.5, 0.5], ["Pt", "2h", 0.5, 0.5, 0.171]], "relaxed_in": "r²SCAN", "starting_structure": "a calculated one from the Alexandria database"}, "values": {"log_moment_slope_with_log_volume": 0.87, "hydrostatic_bulk_modulus_GPa": 206}, "ground_state": {"method": "r²SCAN", "program": "dft", "energy_above_hull_meV_per_atom": 35, "magnetic_order": "antiferromagnetic"}, "notes_on_the_results": {"notes": ["With 2% less and more volume (steps of 0.02 in ln V), and the shape and atoms relaxed, in the same magnetic order, the pressure changes by +4.32 and −3.93 GPa, which is a bulk modulus of 206 GPa. Each 1% of volume changes a by 0.36% and c by 0.29%.", "The integral of the spin density's size, which is 0.33 μB per atom, changes by −1.72% when squeezed and by +1.78% when stretched, so d ln m/d ln V is 0.87."]}, "run_times": {"this_property": ["r²SCAN relaxation in a fixed cell, 7 runs (12 atoms, 576 k-points, spin-polarised): from 23 s (1 step) to 41 s (3 steps) on 16 vCPUs (AMD EPYC), summing to 3.6 min."]}}